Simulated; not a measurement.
{"formula": "SrAg2GeS4", "space_group": "Pmn2_1", "property": "band gap under pressure", "method": {"name": "r²SCAN+rVV10, from cells of slightly less and more volume with the shape and atoms relaxed, at 0 K", "program": "dft", "known_error": "In our tests of r²SCAN on nine mostly stiff crystals without moments, the gap's dE/d ln V was on average 1.0 eV from the measured one and its dE/dP 7 meV per GPa, though a soft crystal's error per GPa can be many times that."}, "notes": ["The remaining notes are on the crystal's structure and ground state.", "r²SCAN+rVV10 puts Cu's and Ag's filled d levels too high, so such a compound's gap is typically 0.6 to 1.1 eV too narrow, and can close."], "caution": "Some of these results are doubtful; see the notes after them.", "structure": {"cell": {"a": 9.38, "b": 6.317, "c": 6.338}, "sites": [["Ag", "4b", 0.251, 0.2232, 0], ["Sr", "2a", 0, 0.2456, 0.4689], ["Ge", "2a", 0, 0.6892, 0.0132], ["S", "2a", 0, 0.3467, 0.9382], ["S", "2a", 0, 0.7218, 0.3636], ["S", "4b", 0.1964, 0.8314, 0.8893]], "relaxed_in": "r²SCAN+rVV10", "starting_structure": "a calculated one from the Alexandria database"}, "values": {"gap_slope_with_pressure_meV_per_GPa": 27.7, "gap_slope_with_log_volume_eV": -1.13, "least_direct_gap_slope_with_log_volume_eV": -2.75, "hydrostatic_bulk_modulus_GPa": 40.9}, "ground_state": {"method": "r²SCAN+rVV10", "program": "dft", "energy_above_hull_meV_per_atom": 52, "band_gap_eV": 1.66, "magnetic_order": "none"}, "notes_on_the_results": {"notes": ["With 2% less and more volume (steps of 0.02 in ln V), and the shape and atoms relaxed, the pressure changes by +0.86 and −0.78 GPa, which is a bulk modulus of 40.9 GPa. Each 1% of volume changes a by −0.12%, b by 0.64% and c by 0.48%.", "The r²SCAN+rVV10 gap changes by +20 meV when squeezed and by −25 meV when stretched, so dE/d ln V is −1.13 eV and dE/dP is 27.7 meV per GPa.", "The least direct gap changes by +55 meV when squeezed and by −55 meV when stretched, so its dE/d ln V is −2.75 eV and its dE/dP is 67.3 meV per GPa.", "Its elastic constants didn't settle whether the structure is mechanically stable, and these results are for it with its symmetry kept.", "The remaining notes are on the crystal's structure and ground state.", "The crystal lies 52 meV per atom above another structure of this formula, one from OQMD in space group I222."]}, "run_times": {"this_property": ["r²SCAN+rVV10 relaxation in a fixed cell, 8 runs (16 atoms, 100 k-points): from 16 s to 46 s (both of those: 4 steps) on 16 vCPUs, summing to 4.5 min.", "r²SCAN+rVV10 single point with band energies, 3 runs (16 atoms, 24 k-points, bands at 75 k-points): 17 to 28 s each on 16 vCPUs, summing to 65 s.", "Together these used 89 vCPU-minutes."]}}